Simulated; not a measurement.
{"formula": "Sr2FeSbO6", "space_group": "C2/m", "property": "electronic permittivity and Born charges", "method": {"name": "HSE06 perturbation theory, with the ions held, on the structure from r²SCAN+U (U = 2.5 eV on Fe), in its magnetic order and averaged over that order's domains", "program": "dft", "known_error": "In our tests of HSE06 on 15 magnetic insulators, beside four in which it gave no value or didn't finish, the electronic permittivity was typically 6% from the measured one, and no crystal's mean error was much over 10%, except in two compounds of Eu, whose values were 20 and 51% too high."}, "notes": ["The indices and the reflectance, at normal incidence, hold well below the gap and above the vibrations, and the polarisability is by Clausius and Mossotti's relation. A single permittivity is a mean over directions, and the single index and the reflectance follow from the mean electronic permittivity. The principal indices are listed lowest first, and the birefringence is their spread.", "Tensors have x along a and y in the plane of a and b, and a Born tensor is that of the atom at its site's listed position, with a row for each direction of the field. An element's sites are numbered in the structure's order.", "The structure's stability wasn't tested in HSE06.", "The values leave out spin–orbit coupling.", "The remaining notes are on the crystal's structure and ground state.", "In our tests on oxides, the gap in r²SCAN with a U missed measured ones by 0.5 eV on average, and was about as often too wide as too narrow.", "r²SCAN+U can choose the wrong magnetic order, or give one to a crystal that really has none."], "caution": "The crystal's structure or ground state is in some doubt; see the notes after the results.", "structure": {"cell": {"a": 9.705, "b": 5.601, "c": 5.637, "beta": 125.49}, "sites": [["Sr", "4i", 0.2501, 0, 0.7476], ["Fe", "2a", 0, 0, 0], ["Sb", "2d", 0, 0.5, 0.5], ["O", "4i", 0.2522, 0, 0.2009], ["O", "8j", 0.0269, 0.2519, 0.2795]], "relaxed_in": "r²SCAN+U (U = 2.5 eV on Fe)", "starting_structure": "a calculated one from the Materials Project"}, "values": {"electronic_permittivity": 4.26, "refractive_index": 2.06, "principal_refractive_indices": [2.059, 2.062, 2.073], "birefringence": 0.014, "reflectance_below_the_gap": 0.121, "electronic_polarisability_Å3_per_formula_unit": 15.5, "electronic_permittivity_tensor": [[4.26, 0, -0.03], [0, 4.25, 0], [-0.03, 0, 4.28]], "born_charges_e": [{"site": "Sr", "mean": 2.53, "tensor": [[2.52, 0, -0.05], [0, 2.52, 0], [-0.05, 0, 2.55]]}, {"site": "Fe", "mean": 4.32, "tensor": [[4.31, 0, -0.25], [0, 4.27, 0], [0.23, 0, 4.36]]}, {"site": "Sb", "mean": 5.34, "tensor": [[5.37, 0, 0.31], [0, 5.31, 0], [-0.33, 0, 5.32]]}, {"site": "O1", "mean": -2.45, "tensor": [[-3.07, 0, -0.8], [0, -1.82, 0], [-0.78, 0, -2.47]]}, {"site": "O2", "mean": -2.45, "tensor": [[-2.14, 0.49, 0.41], [0.51, -2.75, -0.74], [0.44, -0.71, -2.46]]}]}, "ground_state": {"method": "r²SCAN+U", "program": "dft", "energy_above_hull_meV_per_atom": 0, "magnetic_order": "antiferromagnetic"}, "notes_on_the_results": {"notes": ["The remaining notes are on the crystal's structure and ground state.", "In its magnetic order, a distortion shifts atoms by up to 0.01 Å, which is averaged out in the structure that is given."]}, "run_times": {"this_property": ["HSE06 single point (20 atoms, 24 k-points, spin-polarised): 54 s on 16 vCPUs (Intel Xeon).", "HSE06 DFPT permittivity and Born charges with their ground state (20 atoms, 24 k-points, further k-points of its own for the field's response, spin-polarised): 6.7 min on 32 vCPUs (Intel Xeon).", "Together these used 3.8 vCPU-hours."]}}